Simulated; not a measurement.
{"formula": "Ba4Ag3Ga", "space_group": "Pmm2", "property": "surface energy and work function", "of": {"face": "(0 0 1)", "terminations": ["Ba, with Ga at 0.97 Å beneath it as cut", "Ba, with Ag at 0.98 Å beneath it as cut"]}, "method": {"name": "r²SCAN on a slab", "program": "dft", "known_error": "In our r²SCAN tests, work functions were 0.2 eV too low on average and up to 0.7 (37 faces of 16 crystals), and five elements' mean surface energies within 21% of measurement; compounds' are untested."}, "notes": ["The surface stress is rough: in our test on one face of a metal, it went from 0.8 to 1.9 N/m with the mesh and the thickness.", "The cut breaks 17.0 Ba–Ba (4.36 Å), 4.3 Ba–Ag (3.67 Å) and 4.3 Ba–Ga (3.66 Å) bonds per nm², for the two new faces together.", "The slab's two sides differ, so its energy and stress are their means, and any pair of numbers is in the order of the terminations.", "The slab is bare and stoichiometric. A learned potential (PET-OMat) chose its cut and starting positions, from which r²SCAN relaxed it, with its middle held. A reconstruction may have been missed, and no other thickness was tried."], "caution": "Some of these results are doubtful; see the notes after them.", "values": {"mean_surface_energy_J_per_m2": 0.32, "work_function_eV": [2.07, 2.18], "mean_tensile_surface_stress_averaged_over_directions_N_per_m": 0.7, "outer_atoms_move_out_from_slab_middle_A": [{"Ba": 0.06}, {"Ba": -0.02}]}, "structure": {"cell": {"a": 4.735, "b": 4.963, "c": 12.321}, "sites": [["Ba", "1a", 0, 0, 0], ["Ba", "1b", 0, 0.5, 0.2775], ["Ba", "1c", 0.5, 0, 0.501], ["Ba", "1d", 0.5, 0.5, 0.7818], ["Ag", "1a", 0, 0, 0.7024], ["Ag", "1b", 0, 0.5, 0.5758], ["Ag", "1c", 0.5, 0, 0.1932], ["Ga", "1d", 0.5, 0.5, 0.0785]], "relaxed_in": "r²SCAN", "starting_structure": "a calculated one from the Alexandria database", "slab": {"atoms": 8, "thickness_A": 12.3, "surface_cell": {"a": 4.73, "b": 4.96, "gamma": 90.0}}}, "ground_state": {"method": "r²SCAN", "program": "dft", "energy_above_hull_meV_per_atom": 34, "magnetic_order": "none"}, "notes_on_the_results": {"notes": ["The atoms of so soft a crystal can stay where the learned potential left them, with forces under the limit, so the outer atoms' moves are unsure.", "Another cut of this face gives 0.3 J/m², as the mean of its two sides."]}, "run_times": {"this_property": ["The learned potential PET-OMat, first guess at the structure, which DFT may not use (8 atoms): 7 s on 4 vCPUs (Intel Xeon).", "The learned potential PET-OMat, screening and relaxations of candidate slabs, 3 runs (at most 112 atoms): from 19 s (1 face) to 86 s (13 faces) on 16 vCPUs (Intel Xeon), summing to 2.1 min.", "r²SCAN relaxation in a fixed cell, 5 runs (cell with vacuum): from 8 s (8 atoms, 64 k-points, 4 steps) to 90 s (24 atoms, 24 k-points, 4 steps) on 16 vCPUs, summing to 3.7 min.", "r²SCAN single point, 2 runs (8 atoms, 132 k-points, cell with vacuum): 30 to 67 s each on 4 vCPUs (Intel Xeon).", "r²SCAN single point, 6 runs: from 24 s (8 atoms, 840 k-points) to 77 s (24 atoms, 60 k-points, cell with vacuum) on 16 vCPUs (Intel Xeon), summing to 5.0 min.", "Together these used 3.0 vCPU-hours.", "These runs were for 5 cuts of its faces together."]}}